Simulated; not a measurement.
{"formula": "Ti2V3Ni", "space_group": "R-3m", "property": "optical response and colour of a metal", "method": {"name": "r²SCAN", "program": "dft", "known_error": "In our tests on 21 metals, its reflectance near 633 nm missed the measured one by 4 percentage points in the median, but by 19 to 28 in copper, TiN and AuAl₂, and in an earlier test by 38 in VN."}, "notes": ["The spectrum is that of independent particles, without local fields or spin–orbit coupling. The free electrons' damping isn't calculated, but taken as 0.1 eV. The transitions between bands are smeared by 0.1 eV, and their lifetimes, which would smooth peaks and dips, are left out.", "A reflectance is a flat surface's at normal incidence, and the colour is that of its mirror reflection in daylight. They and ε are means over polarisations. The film is free-standing and has that mean ε, and the sunlight is AM1.5G. The sphere is far smaller than the wavelength, and a value for a range is a mean over photon energy.", "The lowest plasmon is taken as the first energy at which ε₁ rises through zero with an ε₂ under 2, or under 5 if that zero is sharp. The strongest peak of energy loss can lie far higher. Over 8 eV ε₁ often grazes zero, so the plasmon can be many eV wide, and another zero could have counted. Its energy hasn't been tested against measurement."], "structure": {"cell": {"a": 4.856, "c": 12.407}, "sites": [["Ti", "6c", 0, 0, 0.3723], ["V", "9d", 0.5, 0, 0.5], ["Ni", "3a", 0, 0, 0]], "relaxed_in": "r²SCAN", "starting_structure": "a guess, made by putting other elements into a known structure and scaling its cell"}, "values": {"unscreened_plasma_energy_of_free_electrons_eV": 3.21, "least_unscreened_plasma_energy_over_polarisations_eV": 2.71, "polarisation_of_plasmon_and_onset": "across c", "lowest_plasmon_eV": 17.96, "interband_onset_eV": null, "reflectance_percent": {"450 nm": 54, "550 nm": 60, "633 nm": 63, "650 nm": 63}, "permittivity_at_633_nm": {"ε1": -5.8, "ε2": 28}, "interband_ε2": {"0.5 eV": 94, "0.75 eV": 82, "1 eV": 51, "1.25 eV": 47, "1.5 eV": 41, "2 eV": 28, "3 eV": 17, "5 eV": 8.9}, "plasmonic_quality_−ε1/ε2_at_633_nm": 0.2, "colour_CIELAB": {"L*": 82, "a*": 1, "b*": 6, "C*": 6}, "sunlight_absorbed_by_an_opaque_piece_percent": 36, "daylight_through_a_10_nm_film_percent": 19, "width_of_hyperbolic_range_eV": 0.0, "absorption_of_a_small_sphere_in_water_um2_per_um3": {"400 to 700 nm": 13, "700 to 1350 nm": 3.4}, "mean_interband_ε2_from_800_to_2500_nm": 62}, "ground_state": {"method": "r²SCAN", "program": "dft", "energy_above_hull_meV_per_atom": 18, "magnetic_order": "none"}, "notes_on_the_results": {"notes": ["The free electrons' plasma energy is 3.21 eV (3.4 across c and 2.7 along c). The plasmon is given for light polarised across c, where the crystal conducts best. That polarisation's ε₁ first rises through zero at 0.43 eV, but with an ε₂ of 108 that is too damped to count as a plasmon. The lowest zero that is sharp, or has little loss, is the plasmon at 17.96 eV.", "For light polarised across c, the ε₂ of the transitions between bands is already over 1 at 0.3 eV, the lowest energy that is looked at, so no onset is given. A clear window, in which it stays under 1 just above the plasmon, is looked for only where the plasmon lies under 5 eV.", "At 633 nm, depending on the polarisation, it reflects 64% across c and 62% along c, a contrast of 2 points.", "The absorption of a small sphere of it in water has no strong, clear peak between 0.5 and 5 eV, but rises to 48 μm² per μm³ by 5 eV. The sphere's plasmon needs ε₁ near −3.5 and a small ε₂.", "From 3.36 eV to 3.92 eV, ε₁ is negative for one polarisation and positive for another, and that is the widest of several such stretches. But to count as hyperbolic it has to be larger in size than ε₂ in both, and no such range is 0.05 eV wide. Within that stretch it comes nearest at 3.80 eV, where ε is −3.8 + 23i across c and 1.4 + 15i along c."]}, "run_times": {"this_property": ["r²SCAN single point with independent-particle optics (6 atoms, 9×9×9 k-mesh, 99 bands, k·p interpolation between the k-points): 63 s on 4 vCPUs (AMD EPYC)."]}}